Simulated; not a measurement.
{"formula": "Ta2Ru3Ge2", "space_group": "R3m", "property": "effective masses", "method": {"name": "r²SCAN without spin–orbit coupling or phonons, as the bare bands' conductivity masses, averaged over each edge's carriers at 300 K", "program": "The DFT code and BoltzTraP2 26.3.1", "known_error": "We have no test on the edges of a gap that may lie between d levels, whose masses depend strongly on the functional."}, "notes": ["A carrier's mass is the harmonic mean over directions.", "The distance to the next band is the least at one k-point, among the states within 0.1 eV of the edge.", "Spin–orbit coupling on its heavy atoms can change the masses markedly.", "Spin–orbit coupling splits a degenerate valence top, and can make the holes' density-of-states mass lighter.", "Coordinates of k are in the reciprocal axes of the conventional cell.", "The remaining notes are on the crystal's structure and ground state.", "In an intermetallic compound, boride, carbide or silicide of a transition metal, the gap in r²SCAN can be too wide as well as too narrow."], "caution": "Some of these results are doubtful; see the notes after them.", "structure": {"cell": {"a": 4.285, "c": 20.887}, "sites": [["Ta", "3a", 0, 0, 0], ["Ta", "3a", 0, 0, 0.4908], ["Ru", "3a", 0, 0, 0.1226], ["Ru", "3a", 0, 0, 0.619], ["Ru", "3a", 0, 0, 0.8719], ["Ge", "3a", 0, 0, 0.2535], ["Ge", "3a", 0, 0, 0.7413]], "relaxed_in": "r²SCAN", "starting_structure": "a calculated one from the Open Quantum Materials Database"}, "values": {"electron_mass_mₑ": 0.34, "electron_masses_by_direction_mₑ": {"in the ab plane": 0.38, "along c": 0.28}, "electron_density_of_states_mass_mₑ": 0.73, "effective_density_of_conduction_states_at_300_K_per_cm3": 1.6e+19, "conduction_bottom_at": "zone-boundary point k = (0, 0.5, 1)", "distance_to_the_next_conduction_band_eV": 0.7, "hole_mass_mₑ": 0.53, "hole_masses_by_direction_mₑ": {"in the ab plane": 0.39, "along c": 2.0}, "hole_density_of_states_mass_mₑ": 1.3, "effective_density_of_valence_states_at_300_K_per_cm3": 3.7e+19, "valence_top_at": "Γ", "distance_to_the_next_valence_band_eV": 0.0}, "ground_state": {"method": "r²SCAN", "program": "dft", "energy_above_hull_meV_per_atom": 0, "magnetic_order": "none"}, "notes_on_the_results": {"notes": ["Two bands meet at the valence top, to within 5 meV.", "With spin–orbit coupling the valence top is at a point near k = (0, 0, 0.25), so the holes' masses may differ from these.", "The gap of these bands, 0.49 eV, is well under HSE06's with spin–orbit coupling, 0.87, but HSE06 can overstate the gaps of such compounds, so either may be the nearer."]}, "run_times": {"this_property": ["r²SCAN single point with band energies, 4 runs (7 atoms, 242 k-points): from 15 s (bands at 58 k-points) to 33 s (bands at 252 k-points) on 4 vCPUs (AMD EPYC), summing to 1.8 min.", "r²SCAN single point with band energies, 2 runs (7 atoms, 242 k-points, bands at 320 k-points): 14 to 15 s each on 16 vCPUs (AMD EPYC).", "BoltzTraP2, band interpolation and Boltzmann transport (7 atoms, 4 bands, 700 irreducible k-points): 32 s on 4 vCPUs (AMD EPYC).", "Together these used 17 vCPU-minutes."]}}